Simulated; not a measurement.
{"material": "Im-3m Cr(100) on I4/mcm KN₃(001)", "family": "metals on semiconductors and insulators", "design": {"substrate": "KN3", "film": "Cr", "fit": 1}, "method": "One abrupt interface between two stoichiometric slabs in vacuum, at 0 K, with the film strained to the substrate. Indices are on the axes of each space group's standard setting. Each crystal was relaxed beforehand in r²SCAN+rVV10 in VASP. The learned potential PET-MAD ranked its faces and endings, and with D3 chose the arrangement, and but for magnetic metals and some other magnets set the film's thinning and inner displacements and each slab's far face, which DFT holds as they are. r²SCAN+rVV10 in our DFT code (PAW, 480 eV, dipole correction) relaxed up to 6 Å on each side of the interface, and the same atoms of each slab alone, for up to three pairs of endings. The values are those of the pair with the highest work of separation less the cost of its two cuts, which is the potential's less what the bare slabs gain in DFT. Band edges are those of the unstrained bulk crystals in HSE06, plus any spin–orbit shift from r²SCAN in VASP, lined up by the atoms' potentials in each slab's middle, and followed to the interface along any field there.", "check_against_measurements": {"summary": "The barriers were compared with published measurements on 249 pairs, whatever face was measured and with a pair's two barriers related by its measured gap, and were 0.45 eV off for electrons and 0.53 for holes (root mean square), with the largest misses on wide gaps. Their differences between two substrates under one metal beat predicting none, though for electrons only narrowly without the gaps of over 5 eV, but those between two metals on one substrate didn't: they were 0.44 eV off against 0.38, though 70% of those measured at 0.2 eV or more had the right sign. The works were compared with those of 62 pairs, mostly from liquid drops on ceramics or glass and then raised by 28% (the median by which the solid metals' calculated surface energies exceed their liquids' measured surface tensions), and were 0.76 J/m² too high on average, most of all on nitrides, SiC and diamond, and their differences were worse than predicting none (1.04 against 0.54 J/m²). The dipole is unchecked. Where two metals' barriers were calculated to differ by 0.65 eV or more, the measured difference was typically a third of that, so a ranking of metals is the calculation's, and may not hold in real contacts. The 25 electron barriers that were calculated at 0.6 eV or less, with 1.5 eV or more for holes, were 0.5 eV too low on average. About a fifth of the library was added after this comparison: most of its magnets, ordered alloys and semimetals, every crystal of over 24 atoms, and those with Pr, Nd or a noble gas. Eleven electron barriers with those metals, seven of them Cr's, were then 0.77 eV off, or 0.43 without Cr on BN, which was 2.2 eV too low. Three more were stopped unfinished.", "properties": {"electron barrier": {"bar": "missed, with an error in a change of substrate of 0.63 eV, against a bar of 0.40 and 1.31 for predicting no change", "least_change_taken_as_resolved": "0.65 eV"}, "hole barrier": {"bar": "missed, with an error in a change of substrate of 0.80 eV, against a bar of 0.40 and 1.71 for predicting no change", "least_change_taken_as_resolved": "0.8 eV"}}, "failed": {"a barrier's change between two metals on one substrate": "an error of 0.44 eV, against a bar of 0.40 and 0.38 for predicting no change", "work of separation": "an error in a change of 1.04 J/m², against a bar of 0.45 and 0.54 for predicting no change"}}, "known_limit": "Against measurements of liquid metals on crystals with a gap, this method's works of separation did worse than predicting no change. They are those of ideal, clean faces, and can be many times the measured ones, above all on diamond, SiC and nitrides.", "warnings": ["r²SCAN makes chromium's moments several times too large, and its real order is a spin-density wave, so these values needn't be real chromium's.", "Chromium's calculated lattice constant is 2.3% over the measured one, so the strains aren't real chromium's.", "Nothing tests how far the two crystals would react in time, or whether this interface could be grown. Other faces, endings or oxygen contents can give very different values."], "caution": "Some of these results are doubtful; see the notes after them.", "substrate": {"formula": "KN3", "space_group": "I4/mcm", "lattice_lengths_A": [6.058, 6.058, 6.907], "face": "(001)", "cells_in_the_ending": 1, "outer_planes_before_relaxing": "N₃, K₂ at 1.7 Å (the cut goes through a plane of N₆, and leaves it partly filled, with N₃)", "on_the_relaxed_bare_face": "each element's outermost atom lies at a depth of 0.0 Å for N and 1.4 Å for K", "hse06_gap_eV": 5.52, "r2scan_rvv10_gap_without_spin_orbit_coupling_eV": 4.62, "spin_orbit_coupling_included": false, "bare_ionisation_energy_eV": 6.9, "bare_electron_affinity_eV": 1.38}, "film": {"formula": "Cr", "space_group": "Im-3m", "lattice_lengths_A": [2.951, 2.951, 2.951], "face": "(100)", "cells_in_the_ending": 1, "outer_planes_before_relaxing": "Cr, Cr at 1.5 Å, Cr at 3.0 Å", "space_group_note": "The group is that without the spins. The cell was relaxed in a magnetic order of lower symmetry.", "note": "The lattice lengths are the unstrained crystal's, and the bare levels the strained film's.", "bare_work_function_eV": 3.84}, "fit": "4 cells of Cr(100) on 1 of KN₃(001), with [001] along [010], in 36.7 Å² and 80 atoms; the film is strained by +2.7% and +2.7% in the plane and −2.9% along its normal", "values": {"electron_barrier_eV": 2.41, "hole_barrier_eV": 3.11, "work_of_separation_J_per_m2": 2.24, "shortest_distance_across_A": 1.96, "interface_dipole_eV": 0.05}, "standard_errors": {}, "definitions": {"electron_barrier_eV": "The substrate's conduction edge less the Fermi level.", "hole_barrier_eV": "The Fermi level less the substrate's valence edge.", "work_of_separation_J_per_m2": "The energy to part the interface into two relaxed slabs, with the film still strained.", "shortest_distance_across_A": "The shortest distance between an atom of the substrate and one of the film.", "interface_dipole_eV": "How far joining raises the film's levels against the substrate's, from where a common vacuum level puts them."}, "search": ["the learned potential PET-MAD, with D3's dispersion, relaxed 32 placings, and has a work of separation of 3.77 J/m² for this one", "KN₃ ends, before relaxing and in one cell of its face, in N₃, K₂ at 1.7 Å (the cut goes through a plane of N₆, and leaves it partly filled, with N₃)", "Cr ends, before relaxing and in one cell of its face, in Cr, Cr at 1.5 Å, Cr at 3.0 Å", "the potential has no spin, and was given V in place of Cr", "in the search, magnetic Cr kept its bulk's structure throughout"], "other_endings": [], "bonding": "shortest distance across 1.96 Å (Cr–N, the film's atom first); contacts within 1.17 times their covalent radii and 0.7 Å of both atoms' shortest: Cr–N 32.7 per nm² at 1.96–2.32 Å", "magnetism": ["bulk Cr is antiferromagnetic, with 2.7 µB on Cr, which came lowest from 3 collinear starts in VASP's r²SCAN before it was relaxed, by 293 meV for each magnetic atom; longer and non-collinear orders weren't tried, and the real crystal's may differ", "in our DFT code's spheres, which differ from VASP's, its magnetic atoms nearest the interface have 2.5 to 2.6 µB on Cr, against 3.4 µB on Cr at the bare face; inside the slab they have 2.6 to 2.7 µB on Cr", "Cr's cells are counted as magnetic ones, and its slab's moments needn't cancel", "with spins started as in the bulk, the joined cell has −2.3 µB, and its parts 0.0"], "moments_of_the_structures_atoms_bohr_magnetons": [0.0, 0.0, 0.0, -0.0, 0.0, -0.0, 0.0, -0.0, 0.0, -0.0, -0.0, 0.0, 0.0, -0.0, -0.0, 0.0, 0.0, -0.0, 0.0, 0.0, -0.0, 0.0, 0.0, 0.0, -0.0, -0.0, 0.0, 0.0, 0.0, 0.0, -0.0, -0.0, 0.0, -0.0, -0.0, 0.0, 0.0, 0.0, 0.0, 0.0, -0.0, 0.0, 0.0, 0.01, 0.01, -0.12, -0.17, -0.17, -3.35, 2.73, -2.55, 2.66, -2.67, 2.62, -2.45, 2.61, -3.35, 2.73, -2.56, 2.66, -2.69, 2.62, -1.93, 2.61, -3.35, 2.73, -2.57, 2.65, -2.7, 2.6, -2.91, 2.53, -3.35, 2.73, -2.56, 2.65, -2.68, 2.59, -2.9, 2.53], "structure": {"cell_A": [[6.058, 0.0, 0.0], [0.0, 6.058, 0.0], [0.0, 0.0, 46.08]], "symbols": "N N N K K N N N N N N K K N N N N N N K K N N N N N N K K N N N N N N K K N N N N N N K K N N N Cr Cr Cr Cr Cr Cr Cr Cr Cr Cr Cr Cr Cr Cr Cr Cr Cr Cr Cr Cr Cr Cr Cr Cr Cr Cr Cr Cr Cr Cr Cr Cr", "substrate_atoms": 48, "positions_from_the_learned_potential_A": [[0.01, 3.03, 7.12], [5.23, 3.86, 7.11], [0.84, 2.2, 7.13], [3.04, 3.03, 8.54], [6.06, 0.0, 8.54], [3.03, 0.0, 10.34], [6.06, 3.03, 10.25], [2.2, 0.83, 10.34], [3.86, 5.23, 10.33], [5.23, 2.2, 10.25], [0.83, 3.86, 10.25], [0.0, 0.0, 12.05], [3.03, 3.03, 12.06], [0.0, 3.03, 13.8], [3.03, 0.0, 13.8], [5.22, 3.86, 13.8], [0.84, 2.19, 13.8], [2.19, 5.22, 13.8], [3.86, 0.84, 13.8], [3.03, 3.03, 15.53], [0.0, 0.0, 15.53], [3.03, 0.0, 17.25], [0.0, 3.03, 17.25], [2.19, 0.84, 17.25], [3.86, 5.22, 17.25], [5.22, 2.19, 17.25], [0.84, 3.86, 17.25], [0.0, 0.0, 18.98], [3.03, 3.03, 18.98], [0.0, 3.03, 20.71], [3.03, 0.0, 20.71], [5.22, 3.86, 20.71], [0.84, 2.19, 20.71], [2.19, 5.22, 20.71], [3.86, 0.84, 20.71], [3.03, 3.03, 22.41], [0.0, 0.0, 22.38], [3.04, 6.05, 24.25], [0.01, 3.02, 24.26], [2.22, 0.84, 24.25], [3.86, 5.21, 24.25], [5.22, 2.2, 24.26], [0.85, 3.84, 24.26], [0.01, 6.05, 25.78], [3.04, 3.02, 25.91], [3.05, 0.67, 28.15], [3.04, 5.36, 28.14], [0.01, 6.02, 28.47], [3.04, 6.05, 38.97], [1.53, 1.5, 37.54], [3.04, 6.05, 36.1], [1.53, 1.5, 34.67], [3.04, 6.05, 33.24], [1.53, 1.5, 31.81], [3.04, 6.05, 30.37], [1.53, 1.5, 28.94], [0.02, 6.05, 38.97], [4.56, 1.5, 37.54], [0.02, 6.05, 36.1], [4.56, 1.5, 34.67], [0.02, 6.05, 33.24], [4.56, 1.5, 31.81], [0.02, 6.05, 30.37], [4.56, 1.5, 28.94], [3.04, 3.02, 38.97], [1.53, 4.53, 37.54], [3.04, 3.02, 36.1], [1.53, 4.53, 34.67], [3.04, 3.02, 33.24], [1.53, 4.53, 31.81], [3.04, 3.02, 30.37], [1.53, 4.53, 28.94], [0.02, 3.02, 38.97], [4.56, 4.53, 37.54], [0.02, 3.02, 36.1], [4.56, 4.53, 34.67], [0.02, 3.02, 33.24], [4.56, 4.53, 31.81], [0.02, 3.02, 30.37], [4.56, 4.53, 28.94]], "relaxed_positions_A": [[0.01, 3.03, 7.12], [5.23, 3.86, 7.11], [0.84, 2.2, 7.13], [3.04, 3.03, 8.54], [6.06, 0.0, 8.54], [3.03, 0.0, 10.34], [6.06, 3.03, 10.25], [2.2, 0.83, 10.34], [3.86, 5.23, 10.33], [5.23, 2.2, 10.25], [0.83, 3.86, 10.25], [0.0, 0.0, 12.05], [3.03, 3.03, 12.06], [0.0, 3.03, 13.8], [3.03, 0.0, 13.8], [5.22, 3.86, 13.8], [0.84, 2.19, 13.8], [2.19, 5.22, 13.8], [3.86, 0.84, 13.8], [3.03, 3.03, 15.53], [0.0, 0.0, 15.53], [3.03, 0.0, 17.25], [0.0, 3.03, 17.25], [2.19, 0.84, 17.25], [3.86, 5.22, 17.25], [5.22, 2.19, 17.25], [0.84, 3.86, 17.25], [0.0, 0.0, 18.98], [3.03, 3.03, 18.98], [0.0, 3.03, 20.71], [3.03, 0.0, 20.71], [5.22, 3.86, 20.71], [0.84, 2.19, 20.71], [2.19, 5.22, 20.71], [3.86, 0.84, 20.71], [3.04, 3.0, 22.45], [0.01, -0.01, 22.43], [3.04, 6.03, 24.15], [0.0, 2.99, 24.18], [2.21, 0.8, 24.2], [3.87, 5.2, 24.09], [5.23, 2.16, 24.21], [0.84, 3.81, 24.16], [-0.01, 5.96, 25.85], [3.03, 3.0, 25.95], [3.04, 0.32, 28.16], [3.04, 5.17, 27.53], [0.01, 6.06, 28.55], [3.04, 6.1, 39.13], [1.53, 1.56, 37.69], [3.04, 6.1, 36.26], [1.53, 1.56, 34.83], [3.04, 6.1, 33.34], [1.52, 1.57, 31.87], [3.04, 6.12, 30.45], [1.5, 1.42, 28.86], [0.01, 6.1, 39.13], [4.56, 1.56, 37.69], [0.01, 6.1, 36.26], [4.56, 1.56, 34.83], [0.01, 6.1, 33.35], [4.56, 1.57, 31.87], [0.01, 6.1, 30.51], [4.59, 1.42, 28.86], [3.04, 3.07, 39.13], [1.53, 4.59, 37.69], [3.04, 3.07, 36.26], [1.53, 4.59, 34.83], [3.04, 3.08, 33.35], [1.52, 4.59, 31.86], [3.04, 3.08, 30.38], [1.59, 4.69, 28.83], [0.01, 3.07, 39.13], [4.56, 4.59, 37.69], [0.01, 3.07, 36.26], [4.56, 4.59, 34.83], [0.01, 3.08, 33.34], [4.56, 4.59, 31.86], [0.01, 3.08, 30.37], [4.49, 4.69, 28.83]], "largest_force_eV_per_A": 0.065}, "notes_on_the_results": {"warnings": ["KN₃'s bare levels, and so the dipole, are those of its partly filled plane, and may be far from a real surface's. So may the line-up, where the crystals hardly bond.", "The joined cell has rearranged, moving an atom of N in KN₃ by 2.5 Å, and another search could end elsewhere.", "The crystals have begun to react or mix, and the values include that. These atoms have lost at least half of their shortest bonds to their own crystal, and are bonded to the other: 2 N of KN₃ (from N to Cr)."]}, "run_times": ["structure search with the learned potential PET-MAD and D3 (80 atoms): 275 s on 16 vCPUs (AMD EPYC).", "r²SCAN+rVV10 potentials and edges of a bulk crystal in our DFT code (8 atoms): 4 s on 16 vCPUs (AMD EPYC).", "HSE06 band edges of a bulk crystal in our DFT code (8 atoms): 11 s on 16 vCPUs (AMD EPYC).", "r²SCAN+rVV10 relaxation of a slab in our DFT code, 3 runs (32 to 80 atoms): 56 to 1,025 s each on 16 vCPUs (AMD EPYC).", "r²SCAN+rVV10 single point of a slab in our DFT code (80 atoms): 158 s on 60 vCPUs (Intel Xeon).", "r²SCAN+rVV10 single point of a slab in our DFT code, 2 runs (32 to 48 atoms): 31 to 41 s each on 16 vCPUs (AMD EPYC)."]}